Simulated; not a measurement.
{"formula": "Sr4Sn4O11", "space_group": "P1", "property": "electric field gradients and quadrupole couplings", "method": {"name": "r²SCAN", "program": "dft", "known_error": "In our tests on 74 crystals, 83 quadrupole couplings of various elements lay typically 10% from the measured ones, and within 25% four times in five, though small ones can be far off."}, "notes": ["The gradients are for atoms at rest. Vzz is the tensor's principal value of largest size. A coupling is the size of eQVzz/h, for the isotope's tabulated quadrupole moment Q (Stone, IAEA, INDC(NDS)-0833, 2021). A site's number counts its element's sites in the structure's order.", "Spin–orbit coupling is left out, which can move the gradients at and beside Sn. In our tests it moved some heavy elements' by next to nothing, and Bi's in Bi₂Se₃ by over half.", "The remaining notes are on the crystal's structure and ground state.", "The gap of an oxide of Zn, Cd, In or tetravalent Sn in r²SCAN is often half the real one."], "caution": "Some of these results are doubtful; see the notes after them.", "values": {"sites": {"Sr1": {"Vzz_1e21_V_per_m2": -3.98, "asymmetry": 0.74, "isotope": "87Sr", "quadrupole_coupling_size_MHz": 29.3, "highest_NQR_line_MHz": 4.66}, "Sr2": {"Vzz_1e21_V_per_m2": -5.96, "asymmetry": 0.61, "isotope": "87Sr", "quadrupole_coupling_size_MHz": 44.0, "highest_NQR_line_MHz": 7.11}, "Sr3": {"Vzz_1e21_V_per_m2": 5.95, "asymmetry": 0.88, "isotope": "87Sr", "quadrupole_coupling_size_MHz": 43.9, "highest_NQR_line_MHz": 6.84}, "Sr4": {"Vzz_1e21_V_per_m2": -6.7, "asymmetry": 0.59, "isotope": "87Sr", "quadrupole_coupling_size_MHz": 49.4, "highest_NQR_line_MHz": 7.99}, "Sn1": {"Vzz_1e21_V_per_m2": -5.31, "asymmetry": 0.93}, "Sn2": {"Vzz_1e21_V_per_m2": -11.8, "asymmetry": 0.58}, "Sn3": {"Vzz_1e21_V_per_m2": -17.1, "asymmetry": 0.4}, "Sn4": {"Vzz_1e21_V_per_m2": -7.89, "asymmetry": 0.9}, "O1": {"Vzz_1e21_V_per_m2": 9.85, "asymmetry": 0.06, "Vzz_axis": "along c (towards a neighbouring Sn)", "isotope": "17O", "quadrupole_coupling_size_MHz": 6.1, "highest_NQR_line_MHz": 1.83}, "O2": {"Vzz_1e21_V_per_m2": 9.17, "asymmetry": 0.03, "Vzz_axis": "towards a neighbouring Sn", "isotope": "17O", "quadrupole_coupling_size_MHz": 5.67, "highest_NQR_line_MHz": 1.7}, "O3": {"Vzz_1e21_V_per_m2": 10.2, "asymmetry": 0.11, "Vzz_axis": "towards a neighbouring Sn", "isotope": "17O", "quadrupole_coupling_size_MHz": 6.34, "highest_NQR_line_MHz": 1.9}, "O4": {"Vzz_1e21_V_per_m2": 8.96, "asymmetry": 0.01, "Vzz_axis": "towards a neighbouring Sn", "isotope": "17O", "quadrupole_coupling_size_MHz": 5.55, "highest_NQR_line_MHz": 1.66}, "O5": {"Vzz_1e21_V_per_m2": 8.72, "asymmetry": 0.11, "Vzz_axis": "towards a neighbouring Sn", "isotope": "17O", "quadrupole_coupling_size_MHz": 5.4, "highest_NQR_line_MHz": 1.61}, "O6": {"Vzz_1e21_V_per_m2": 8.3, "asymmetry": 0.01, "Vzz_axis": "along c (towards a neighbouring Sn)", "isotope": "17O", "quadrupole_coupling_size_MHz": 5.14, "highest_NQR_line_MHz": 1.54}, "O7": {"Vzz_1e21_V_per_m2": 9.1, "asymmetry": 0.05, "Vzz_axis": "towards a neighbouring Sn", "isotope": "17O", "quadrupole_coupling_size_MHz": 5.63, "highest_NQR_line_MHz": 1.69}, "O8": {"Vzz_1e21_V_per_m2": 9.51, "asymmetry": 0.03, "Vzz_axis": "towards a neighbouring Sn", "isotope": "17O", "quadrupole_coupling_size_MHz": 5.89, "highest_NQR_line_MHz": 1.77}, "O9": {"Vzz_1e21_V_per_m2": 9.61, "asymmetry": 0.23, "Vzz_axis": "at 16° to its shortest bond (to Sn)", "isotope": "17O", "quadrupole_coupling_size_MHz": 5.95, "highest_NQR_line_MHz": 1.77}, "O10": {"Vzz_1e21_V_per_m2": 9.17, "asymmetry": 0.05, "Vzz_axis": "towards a neighbouring Sn", "isotope": "17O", "quadrupole_coupling_size_MHz": 5.67, "highest_NQR_line_MHz": 1.7}, "O11": {"Vzz_1e21_V_per_m2": 9.39, "asymmetry": 0.12, "Vzz_axis": "along c (towards a neighbouring Sn)", "isotope": "17O", "quadrupole_coupling_size_MHz": 5.82, "highest_NQR_line_MHz": 1.74}}}, "structure": {"cell": {"a": 5.747, "b": 5.7, "c": 8.214, "alpha": 89.32, "beta": 90.28, "gamma": 88.17}, "sites": [["Sr", "1a", 0, 0, 0], ["Sr", "1a", 0.005, 0.0402, 0.4917], ["Sr", "1a", 0.5056, 0.5621, 0.4919], ["Sr", "1a", 0.5125, 0.5194, 0.0011], ["Sn", "1a", 0.0113, 0.5227, 0.246], ["Sn", "1a", -0.0056, 0.5351, 0.747], ["Sn", "1a", 0.491, 0.0545, 0.7406], ["Sn", "1a", 0.5094, 0.0286, 0.2449], ["O", "1a", 0.0768, 0.531, -0.0051], ["O", "1a", 0.2262, 0.8054, 0.2761], ["O", "1a", 0.2371, 0.7741, 0.7084], ["O", "1a", 0.2952, 0.3114, 0.2906], ["O", "1a", 0.4427, 0.0465, 0.0028], ["O", "1a", 0.5812, -0.0035, 0.4863], ["O", "1a", 0.7291, 0.7407, 0.2074], ["O", "1a", 0.7179, 0.758, 0.7822], ["O", "1a", 0.8205, 0.2385, 0.7722], ["O", "1a", 0.7966, 0.2431, 0.2139], ["O", "1a", 0.9478, 0.5096, 0.4964]], "relaxed_in": "r²SCAN", "starting_structure": "a calculated one from the Open Quantum Materials Database"}, "ground_state": {"method": "r²SCAN", "program": "dft", "energy_above_hull_meV_per_atom": 76, "magnetic_order": "none"}, "notes_on_the_results": {"notes": ["By Löwdin's projections, O1's p orbital along the axis of Vzz holds 1.52 electrons, and the two across it 1.77 each on average; O3's p orbital along the axis of Vzz holds 1.50 electrons, and the two across it 1.77 each on average; O9's p orbital along the axis of Vzz holds 1.51 electrons, and the two across it 1.76 each on average. These counts move charge from anions to cations, so they compare only between sites with like neighbours, and to about 0.03 electron. In our tests such counts followed large changes of a gradient, but not always those of about 10%.", "Where the asymmetry is near 1, Vzz's sign and axis say little."]}, "run_times": {"this_property": ["r²SCAN single point with electric field gradients (19 atoms, 150 k-points): 18 s on 16 vCPUs (AMD EPYC).", "r²SCAN single point (19 atoms, 150 k-points): 28 s on 16 vCPUs (AMD EPYC).", "Together these used 12 vCPU-minutes."]}}